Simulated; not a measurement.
{"formula": "YWC2", "space_group": "Pnma", "property": "plasma frequency and Fermi velocity", "method": {"name": "r²SCAN", "program": "The DFT code and BoltzTraP2 26.3.1", "known_error": "In our tests on 28 metals, its plasma frequencies missed the measured ones by 13% in the median and were mostly too high, most of all in the magnets Fe and FeSn, at 1.7 and 2.6 times the measured."}, "notes": ["BoltzTraP2 interpolated the bands from 1170 irreducible k-points. The sums over the Fermi surface are at 300 K, without spin–orbit coupling. The plasma frequency is Drude's, unscreened. All electrons are taken to have one mean free path λ, which isn't calculated. Correlations that make electrons heavier are left out."], "values": {"plasma_frequency_eV": 3.21, "rms_fermi_velocity_1e5_m_per_s": 4.29, "resistivity_times_mean_free_path_1e-16_ohm_m2": 22.0, "lowest_plasma_frequency_eV": 2.39, "highest_plasma_frequency_eV": 3.78, "resistivity_times_mean_free_path_along_best_axis_1e-16_ohm_m2": 17.1, "resistivity_times_mean_free_path_along_worst_axis_1e-16_ohm_m2": 34.1}, "structure": {"cell": {"a": 5.72, "b": 3.38, "c": 10.775}, "sites": [["Y", "4c", 0.0867, 0.25, 0.1372], ["W", "4c", 0.4026, 0.25, 0.8887], ["C", "4c", 0.159, 0.25, 0.7527], ["C", "4c", 0.2204, 0.25, 0.4824]], "relaxed_in": "r²SCAN", "starting_structure": "a calculated one from the Materials Project"}, "ground_state": {"method": "r²SCAN", "program": "dft", "energy_above_hull_meV_per_atom": 6, "magnetic_order": "none"}, "notes_on_the_results": {"notes": ["The plasma frequency is 3.78 eV along b, 3.31 along c and 2.39 along a, with a root mean square of 3.21.", "The resistivity times λ is 17.1 × 10⁻¹⁶ Ω m² along b, 20.6 along c and 34.1 along a, with a harmonic mean of 22.0."]}, "run_times": {"this_property": ["r²SCAN single point with band energies, 7 runs (16 atoms, 216 k-points): from 5 s (bands at 78 k-points) to 37 s (bands at 1,170 k-points) on 16 vCPUs (AMD EPYC), summing to 2.2 min.", "BoltzTraP2, band interpolation and Boltzmann transport, 4 runs (16 atoms): from 2 s (5 bands, 78 irreducible k-points) to 8 s (6 bands, 1,170 irreducible k-points) on 4 vCPUs (Intel Xeon), summing to 16 s.", "Together these used 37 vCPU-minutes."]}}